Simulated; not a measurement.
{"formula": "Fe2RuPt8", "space_group": "C2/m", "property": "plasma frequency and Fermi velocity", "method": {"name": "r²SCAN", "program": "The DFT code and BoltzTraP2 26.3.1", "known_error": "In our tests on 28 metals, its plasma frequencies missed the measured ones by 13% in the median and were mostly too high, most of all in the magnets Fe and FeSn, at 1.7 and 2.6 times the measured."}, "notes": ["BoltzTraP2 interpolated the bands from 7352 irreducible k-points. The sums over the Fermi surface are at 300 K, without spin–orbit coupling. The plasma frequency is Drude's, unscreened. All electrons are taken to have one mean free path λ, which isn't calculated. Correlations that make electrons heavier are left out.", "These are the figures of the magnetic order that is given, and can change much with that order.", "The remaining notes are on the crystal's structure and ground state.", "r²SCAN puts the magnetic metals Cr, Fe and Co too low in energy beside many of their compounds, so one that has been made can seem unstable, most of all where that element is among its competing phases.", "The magnetic orders were compared without spin–orbit coupling, which is strong on Ru, and can change which is lowest.", "r²SCAN can give a metal moments that are too large, or that the real one lacks, and can choose the wrong order."], "values": {"plasma_frequency_eV": 3.89, "rms_fermi_velocity_1e5_m_per_s": 3.28, "resistivity_times_mean_free_path_1e-16_ohm_m2": 13.1, "lowest_plasma_frequency_eV": 3.29, "highest_plasma_frequency_eV": 4.46, "resistivity_times_mean_free_path_along_best_axis_1e-16_ohm_m2": 9.62, "resistivity_times_mean_free_path_along_worst_axis_1e-16_ohm_m2": 19.0, "spin_polarisation_of_current_percent": 40}, "structure": {"cell": {"a": 13.998, "b": 3.918, "c": 6.177, "beta": 105.88}, "sites": [["Fe", "4i", 0.2769, 0, 0.3561], ["Ru", "2a", 0, 0, 0], ["Pt", "4i", 0.1001, 0, 0.4554], ["Pt", "4i", 0.1814, 0, 0.9155], ["Pt", "4i", 0.3582, 0, 0.8042], ["Pt", "4i", 0.4541, 0, 0.2709]], "relaxed_in": "r²SCAN", "starting_structure": "a calculated one from the Alexandria database"}, "ground_state": {"method": "r²SCAN", "program": "dft", "energy_above_hull_meV_per_atom": 68, "magnetic_order": "ferromagnetic"}, "notes_on_the_results": {"notes": ["The plasma frequency is 4.46 eV along b, 3.83 normal to the ab plane and 3.29 along a, with a root mean square of 3.89.", "The resistivity times λ is 9.62 × 10⁻¹⁶ Ω m² along b, 13.7 at 3° from the normal to the ab plane and 19.0 at 3° from a, with a harmonic mean of 13.1.", "The mean plasma frequency is 3.25 eV for the majority spin and 2.13 eV for the minority spin, which add in squares. In these sums the two spins have 0.32 and 0.48 states per eV and atom, with root-mean-square velocities of 4.35 and 2.32 × 10⁵ m/s. With one relaxation time, the current's spin polarisation is 40%, in favour of the majority spin."]}, "run_times": {"this_property": ["r²SCAN single point with band energies, 38 runs (11 atoms, 640 k-points, spin-polarised): from 46 s (bands at 128 k-points) to 2.4 min (bands at 368 k-points) on 16 vCPUs (Intel Xeon), summing to 50 min.", "BoltzTraP2, band interpolation and Boltzmann transport, 4 runs (11 atoms): from 8 s (16 bands, 128 irreducible k-points) to 56 s (17 bands, 2,740 irreducible k-points) on 4 vCPUs, summing to 95 s.", "BoltzTraP2, band interpolation and Boltzmann transport (11 atoms, 17 bands, 7,352 irreducible k-points): 2.4 min on 32 vCPUs (AMD EPYC).", "Together these used 15 vCPU-hours."]}}